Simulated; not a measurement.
{"formula": "Ag4MnTe4", "space_group": "I-42m", "property": "orbital make-up of the electronic states", "method": {"name": "r²SCAN+rVV10, with Löwdin's projections of the states", "program": "our DFT code", "known_error": "In our tests on 61 crystals, our DFT code and VASP agreed within 0.05 eV on a centre and 1 point on a share nine times in ten, but another choice of orbitals often changes a share by 10 to 60% of itself, and typically moves a centre by 0.1 eV, or by 0.3 for an early metal's d and 0.7 for a metal's p."}, "notes": ["Our DFT code projects the states on free atoms' orbitals, made orthogonal by Löwdin's method, and our own script averages over energy, so counts and shares are approximate.", "A shell's centre is the mean energy of the middle 80% of its filled states, over all its element's atoms, and its marks are the means around their 10% and 90% points. Its count includes its share of the bonds, so a formally empty shell has one too.", "Energies are from the Fermi level, and states are counted down to −12 eV, or −17 for Te 5s and Te 5p. A shell may have gaps between its marks, so its centre is a mean and needn't be a level. Weight in a distant band can pull a mark far out, and the centre too.", "Densities of states are of both spins, and are converged to about 5%, except beside narrow peaks and in dips. Those at the Fermi level are averaged over about 0.1 eV, so beside a steep edge they take in its tail.", "The rest of the states lies in shells that aren't named, such as most elements' outer s, or in no orbital, as between the atoms. Most metals' empty p shells aren't projected on, so their neighbours' counts and shares take in part of that weight.", "These states are calculated without spin–orbit coupling, which would split Te 5p.", "The remaining notes are on the crystal's structure and ground state.", "r²SCAN+rVV10 can give a metal moments that are too large, or that the real one lacks, and can choose the wrong order."], "caution": "The crystal's structure or ground state is in some doubt; see the notes after the results.", "structure": {"cell": {"a": 6.289, "c": 12.904}, "sites": [["Ag", "4c", 0, 0.5, 0], ["Ag", "4e", 0, 0, 0.2416], ["Mn", "2a", 0, 0, 0], ["Te", "8i", 0.2543, 0.2543, 0.1244]], "relaxed_in": "r²SCAN+rVV10", "starting_structure": "a calculated one from the Alexandria database"}, "values": {"filled_shells": {"Ag 4d": {"electrons_per_atom": 9.8, "centre_eV": -4.22, "lower_mark_eV": -5.0, "upper_mark_eV": -2.6}, "Mn 3d": {"electrons_per_atom": 5.5, "centre_eV": -3.14, "lower_mark_eV": -4.5, "upper_mark_eV": -1.3}, "Te 5s": {"electrons_per_atom": 1.8, "centre_eV": -11.24, "lower_mark_eV": -11.6, "upper_mark_eV": -7.5}, "Te 5p": {"electrons_per_atom": 4.7, "centre_eV": -2.55, "lower_mark_eV": -5.0, "upper_mark_eV": -0.4}}, "states_at_the_fermi_level_per_eV_per_atom": 0.53, "mean_states_per_eV_per_atom_in_ranges_from_the_fermi_level": {"−1.5 to 0 eV": 0.77, "−0.3 to 0 eV": 0.66, "0 to 0.3 eV": 0.38, "0 to 1.5 eV": 0.15}, "shares_at_the_fermi_level_percent": {"Te 5p": 71, "Ag 4d": 16, "Mn 3d": 7, "Te 5s": 1, "the rest": 5}, "states_at_the_fermi_level_per_eV_per_atom_of_its_element": {"Ag 4d": 0.2, "Mn 3d": 0.32, "Te 5s": 0.009, "Te 5p": 0.85}}, "ground_state": {"method": "r²SCAN+rVV10", "program": "our DFT code", "energy_above_hull_meV_per_atom": 108, "magnetic_order": "antiferromagnetic", "kind_of_order_is_decided_in_this_method": false}, "notes_on_the_results": {"notes": ["Within 1.5 eV of the Fermi level the density of states, per eV and atom and averaged over about 0.1 eV, is highest (0.88) at −1.25 eV. It stays above half of that from −2.58 to +0.08 eV, which reaches beyond those 1.5 eV. Within 1.5 eV of the Fermi level it is lowest (0.000) at +1.35 eV.", "The remaining notes are on the crystal's structure and ground state.", "The magnetic order is undecided, since the lowest states are too close to rank with confidence.", "In its magnetic order, a distortion strains the crystal by up to 0.3% and shifts atoms by up to 0.03 Å, which is averaged out in the structure that is given."]}, "run_times": {"this_property": ["Our DFT code, r²SCAN+rVV10 single point with density of states (18 atoms, 100 k-points, 648-point k-mesh for the density of states, spin-polarised): 6.3 min on 16 vCPUs (AMD EPYC)."]}}